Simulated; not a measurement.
{"material": "amorphous SiO₂/largely crystalline HfO₂ with an oxide layer of 75% La and 25% Rb", "family": "dipole layers between amorphous silica and largely crystalline hafnia", "design": {"dopant": "Rb", "codopant": "La", "share": 75}, "added_cations_1e14_per_cm2": {"La": 5.44, "Rb": 1.81}, "method": "Learned potentials made this structure. NEP89 quenched the two films, and PET-MAD relaxed them, and then, with every mass set to 25 u, melted the middle of the stack at 5000 K, held it at 3200 K for 4.5 ps, cooled it to 1400 K in 9 ps and then to 100 K, and relaxed it. r²SCAN in our DFT code at 500 eV (PAW, Γ point, dipole correction) then relaxed it for up to 12 steps, towards 0.12 eV/Å. Atoms tagged 0 stayed where the potentials put them, and those tagged 2 moved as one body. The undoped stacks' and crystalline oxides' values were calculated beforehand in our DFT code, with the same PAW files. A threshold shift is the vacuum step of a blank, which is the same stack with a layer of HfO₂, less this stack's.", "check_against_measurements": {"summary": "This method missed its check against measured shifts twice. At first, against the stack with no layer, only three of La, Al, Y, Mg and Sc had the right sign, where four were asked. The blank was brought in after that, and Ti, Ta, Sr and three lanthanides were tried, the last with Y standing in for them in the melt. Differences between layers were then 0.32 V off (root mean square), where 0.25 was allowed and predicting no change gives 0.44. Against the blank, ten of the 11 shifts were too negative, and two of the three measured as positive weren't reproduced. The most negative shift was about twice the largest reported for it, and for the four new elements with negative measured shifts, differences were no better than predicting none. So the check supports a large change's direction, and not its size. Most measured doses are unknown, and two values are inferred from abstracts. The other elements, and the gap, thickness and energy, are unchecked.", "properties": {"threshold shift": {"bar": "missed, with differences between layers 0.32 V off, where 0.25 was allowed and predicting no change gives 0.44, and two of three measured positive shifts not reproduced", "least_change_taken_as_resolved": "0.75 V"}}}, "limits": "There is no silicon channel, gate metal or fixed charge, and the layer was put at the interface by hand. The potentials have no explicit long-range electrostatics. PET-MAD's energies favour large dipoles more than r²SCAN's do, so it probably exaggerates differences between layers. The slab's free faces can set its gap. The melt's height is fixed by an assumed volume for each oxide, which the added thickness mostly repeats.", "zero_of_the_shifts": "The blank only adds HfO₂ to HfO₂, which should shift nothing, yet its vacuum step lies 0.26 ± 0.05 V from that of the stack with no layer, for an unknown cause. So the zero of these shifts is unsure by about that much, and those from the blank were mostly more negative than the measured ones.", "cells": 126, "threshold_shift_V": {"mean": -1.153, "standard_error": 0.085}, "added_thickness_angstrom": {"mean": 2.941, "standard_error": 0.025}, "slab_gap_r2SCAN_plus_HSE06_opening_eV": {"mean": 4.717, "standard_error": 0.055}, "energy_per_cation_from_crystalline_oxide_eV": {"mean": -0.828, "standard_error": 0.03}, "single_cells_shifts_V": [-0.81, -2.56, -1.29, -0.77, -1.89, 1.11, 1.3, -1.33, -0.74, -1.46, 0.19, -1.36, -1.43, -1.73, 0.19, -1.12, -1.65, 0.6, -0.99, -1.81, -0.5, -0.27, 0.01, -0.59, 0.06, -0.9, -2.0, -1.3, -1.0, -2.0, -2.07, -2.06, -0.76, -1.2, -0.94, -1.25, -0.66, -3.64, -1.31, -2.03, -1.17, -1.52, -1.89, -2.13, -0.49, -0.34, 0.6, -1.62, -0.9, -1.4, -2.25, 0.19, -0.93, -3.8, -0.66, -1.3, -0.43, -2.0, -0.82, -1.4, -1.24, -1.01, -1.85, -0.87, 0.85, -1.52, -2.61, -0.58, 0.15, -0.63, -0.62, -1.47, -1.21, -2.15, -2.05, -0.81, -0.23, -2.06, -2.18, -0.64, -0.35, -1.86, -3.37, -1.13, -2.25, 0.13, 0.37, -1.17, -0.63, -1.32, -0.82, -1.93, -2.52, -0.76, -1.63, -2.92, -2.35, -2.1, 0.01, -2.0, 0.27, -1.15, 1.08, -1.26, -1.71, -1.25, -0.96, -1.26, -1.36, -1.72, -0.89, -1.29, -1.47, -1.23, -0.83, -1.61, 0.15, -1.57, -2.13, -2.64, 0.62, -2.86, -1.54, -0.95, 0.3, -0.4], "report": "Means over 126 cells, each ± its standard error. Of its oxygens, 41% also bind Si and 63% Hf. Its depths have a standard deviation of 2.0 Å.\nRb: effective coordination number 6.4, with Rb–O bonds of 2.97 Å. Of its oxygens, 75% also bind Si and 31% Hf. Its depths have a standard deviation of 2.2 Å.\nAgainst the stack with no layer, Si–O–Si bridges change by −1.7 ± 0.2 a cell, and oxygens on just one Si by +3.5 ± 0.4. Against the blank, whose HfO₂ itself opens about two bridges, they change by +0.3 ± 0.2 and −0.6 ± 0.3.\nThickness added to the stack with no layer: +2.94 ± 0.02 Å. The melt was held 2.97 Å taller, by an assumed 40.9 Å³ for each added cation with its oxygen, so this thickness mostly repeats an input.\nGap of the whole slab: 4.72 ± 0.05 eV, against 5.09 in the blank. It is r²SCAN's mean of 3.73 eV, plus the 0.99 eV that HSE06 adds in 4 of the cells.\nIn r²SCAN the highest filled state lies 94% on O, with 31% in the two unmelted outer layers. In r²SCAN the lowest empty state lies 51% on O, 23% on Hf, 12% on Si, 12% on La, with 52% in the two unmelted outer layers. A state's shares are as our DFT code divides it among the atoms, and another division would give other shares.\nEnergy to take in a cation from La₂O₃ (space group 164, relaxed in r²SCAN in VASP) and Rb₂O (space group 225, relaxed in r²SCAN in VASP): −0.83 ± 0.03 eV. It includes what the fast quench leaves in the glass.\nr²SCAN's root mean square force on the melted atoms was 0.26 eV/Å before it relaxed them. The largest force left in a cell has a median of 0.10 eV/Å, and is at most 1.32.", "run_times": ["melt and quench of 2 cells with the learned potential PET-MAD, 64 runs (162 atoms): 1,971 to 5,144 s each on 4 vCPUs (AMD EPYC, Intel Xeon).", "r²SCAN relaxation in our DFT code, 126 runs (162 atoms): 99 to 1,410 s each on 16 vCPUs (AMD EPYC, Intel Xeon).", "HSE06 single point in our DFT code, 4 runs (162 atoms): 381 to 1,614 s each on 16 vCPUs (AMD EPYC, Intel Xeon)."]}